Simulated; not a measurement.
{"step": "Al(N(CH3)2)3I* → Al(N(CH3)2)3* + I*", "face": "Al₃Ta(110)", "about": "Part of a network of reactions for the thermal atomic layer deposition of Al3Ta on itself. The slab was cut from the crystal at rev-vdW-DF2's lattice (a = 3.846, c = 8.550 Å), and is 8.1 Å thick, with its lowest 57% of atoms held and Al outermost. In rev-vdW-DF2 it had the lowest surface energy of 23 endings of 9 low-index faces that aren't polar, each in its smallest cell, at chemical potentials midway between those of the film's equilibria with its two neighbouring solids. In rev-vdW-DF2's tests of this slab with Cl, CO and an adatom, a finer k-mesh than the energies' moved an energy of adsorption by up to 0.01 eV (0.7%), a wider cell (where the site was the same) by 0.01 eV (0.6%), and more held layers by 0.04 eV (2.3%), where the percentages are of those energies' mean size.", "method": "Plane-wave PAW DFT in our DFT code. rev-vdW-DF2 made the structures and vibrations, from starts that learned potentials proposed, and r²SCAN+rVV10, optB88-vdW and RPBE are single points on those structures. optB88-vdW is close kin to rev-vdW-DF2, so their agreement shows little, and RPBE has no dispersion, so it binds large fragments too weakly. A star marks what is adsorbed. Each fragment is alone in its cell on a clean face, where a film that grows is crowded and rough. Energies are electronic, with no zero-point energy unless they say so. The slab is Al88Ta24, with its lowest 64 atoms held, in a cell of 1.86 nm² by 27.5 Å, with a dipole correction. Its k-mesh is 2×2 shifted for structures and 3×3 shifted for energies, which are extrapolated from a Gaussian smearing of 0.2 eV. Each energy had a search for lower electronic states. rev-vdW-DF2's also tested for a magnet, and the other methods have spin only where it found one. Wavenumbers are with the slab held still, so by the reduced mass the stretch of a bond to one of its atoms is too low, by up to about half where that atom is much the lighter. Reactants and products are each at their lowest found, and apart, from runs that aren't among those timed here. For a metal complex that any cycle doses, a whole silane, H2, O2, O3 and N2O, that is only among the forms in which it lands from the gas. Atoms count as bonded within 1.22 times the sum of their covalent radii plus 0.1 Å, and hollows of different stacking aren't told apart.", "search": "The learned potential PET-MAD began 18 scans and 40 guesses with the bonds half made, and refined the lowest, which it also tried at 24 other places. Another learned potential climbed from 32 copies of the lowest tops. DFT tried 3 of the lowest paths, and a lower one may exist. Moves between sites and conformers are taken to be faster than the step. One calculator jumped between all these structures, which is the likely cause of any warning on its trajectory's energy.", "known_errors": ["Against 15 barriers of small molecules on Ru, Rh, Ir and NiAl, derived from measurements (three are those of functionals that match molecular beams, one of them RPBE), the mean absolute error was 0.41 eV (46% of the mean size) in rev-vdW-DF2, 0.50 (55%) in r²SCAN+rVV10, 0.35 (39%) in optB88-vdW and 0.16 (18%) in RPBE. On average rev-vdW-DF2 put the 7 from the gas 0.56 eV (77%) too low, the 5 splittings on the surface 0.29 eV (31%) too low and the 3 recombinations 0.28 eV (22%) too high. In rev-vdW-DF2, 29 differences between them of over 0.2 eV (0.87 on average) were 58% off, and 86% had the right sign. So rev-vdW-DF2 missed our pass mark (0.2 eV and 25%, with differences under 50% off and 85% right in sign). RPBE met it. Trends between faces are barely tested. No measured case had a halogen, a precursor or a large ligand, or was on Mo or a silicide.", "In all 26 whole reactions that were checked against tabulated enthalpies (of metal halides, carbonyls and RuO₄), all four methods put the way from the gaseous precursor to the film too far uphill, by a mean 1.6 to 1.9 eV a molecule (47% to 57% of the mean size). Their spread doesn't show this error, and how it's shared among the steps is unknown.", "A random 162 steps were searched again on PET-MAD alone, about three times as hard and from another seed. In rev-vdW-DF2 its top was over 0.1 eV lower (about 14% of a typical barrier) in 24, and that much higher in 11. Only 10 of the lower ones were converged saddles that lead to the products, and those were at most 0.5 eV lower.", "As a test of the program alone, VASP made r²SCAN+rVV10 single points on the same structures for 1099 steps of smaller fragments without spin. Its barriers differed from our DFT code's by a mean 0.004 eV (0.6% of their mean size), and by at most 0.03."], "outcome": "The top is a saddle that was converged on DFT's forces, with a negative curvature along its mode. DFT relaxations from its two sides gave the structures before and after it. Those could stop at 0.05 eV/Å, so either may be a shelf and no true minimum.", "top_above_the_reactants_eV": {"rev-vdW-DF2": 0.6, "r²SCAN+rVV10": 0.64, "optB88-vdW": 0.6, "RPBE": 0.37, "range": "0.27 eV, 49% of their mean size (0.04 eV without RPBE)"}, "reaction_energy_eV": {"rev-vdW-DF2": -0.59, "r²SCAN+rVV10": -0.62, "optB88-vdW": -0.53, "RPBE": -0.82, "range": "0.29 eV, 45% of their mean size (0.09 eV without RPBE)", "signs": "agree"}, "rates": {"about": "By transition-state theory, at kT/h over the highest in free energy of the top and the two sides, with no tunnelling, diffusion or count of equivalent paths. Where two fragments meet, a constant is per site, and is to be multiplied by both coverages. The adsorbate's atoms vibrate harmonically on a rigid slab, with imaginary modes and those under 50 cm⁻¹ raised to that, which understates the entropy of what is loosely bound.", "°C": [200, 300, 400], "forward": {"rev-vdW-DF2_zero_point_change_to_the_top_eV": -0.03, "rev-vdW-DF2_prefactor_over_the_top_at_300_°C_per_s": "2.2e+13", "log10_rate_constant_per_s": {"rev-vdW-DF2": [7.2, 8.3, 9.1], "r²SCAN+rVV10": [6.8, 7.9, 8.8], "optB88-vdW": [7.2, 8.3, 9.1], "RPBE": [9.6, 10.3, 10.8], "range": [2.8, 2.4, 2.0], "range_without_RPBE": [0.4, 0.4, 0.3]}}, "backward": {"rev-vdW-DF2_zero_point_change_to_the_top_eV": 0.02, "rev-vdW-DF2_prefactor_over_the_top_at_300_°C_per_s": "3.1e+12", "log10_rate_constant_per_s": {"rev-vdW-DF2": [-0.4, 1.8, 3.4], "r²SCAN+rVV10": [-1.2, 1.2, 2.9], "optB88-vdW": [0.2, 2.3, 3.9], "RPBE": [-0.5, 1.8, 3.4], "range": [1.4, 1.1, 1.0], "range_without_RPBE": [1.4, 1.1, 1.0]}}}, "in_rev-vdW-DF2": {"apart": {"Al(N(CH3)2)3I*": "Al to 1 Al; N to 1 Al (×3)", "Al(N(CH3)2)3*": "Al to 3 Al and 1 Ta; N to 1 Al (×2)", "I*": "I to 2 Al"}, "along_the_path": {"before": {"eV_against_the_top_on_the_structures_mesh": -0.35, "parting_Al1–I29_Å": 2.68, "bonded": "N to 1 Al (×2); I to 1 Al"}, "top": {"eV_against_the_top_on_the_structures_mesh": 0.0, "parting_Al1–I29_Å": 3.35, "bonded": "Al to 2 Al; N to 1 Al (×2); I to 1 Al"}, "after": {"eV_against_the_top_on_the_structures_mesh": -0.95, "parting_Al1–I29_Å": 6.18, "bonded": "Al to 2 Al and 1 Ta; N to 1 Al (×2); I to 2 Al"}}, "at_the_top": {"bonds_to_the_slab_Å": {"Al1–Al(s)": [3.08, 3.1], "N6–Al(s)": [2.08], "N24–Al(s)": [2.03], "I29–Al(s)": [2.71]}, "own_bonds_Å": {"Al1–N6": 1.93, "C2–N6": 1.49, "N6–C7": 1.49, "Al1–N15": 1.82, "C11–N15": 1.45, "N15–C16": 1.46, "Al1–N24": 1.94, "C20–N24": 1.49, "N24–C25": 1.48}, "bader_charge_e": -1.16, "bader_charges_e": {"Al1": 2.17, "C2": 0.28, "N6": -1.51, "C7": 0.27, "C11": 0.35, "N15": -1.38, "C16": 0.34, "C20": 0.27, "N24": -1.51, "C25": 0.28, "I29": -0.7}, "work_function_eV": {"clean": 4.01, "with_it": 3.65}, "largest_move_of_a_slab_atom_Å": 0.2, "wavenumbers_cm-1": "40i 14 57 63 65 85 94 108 124 133 148 158 187 190 202 215 222 228 230 252 263 278 282 329 356 366 381 408 448 472 528 574 616 870 875 963 1000 1006 1048 1060 1064 1075 1076 1081 1115 1128 1132 1135 1191 1197 1243 1371 1379 1390 1396 1398 1404 1411 1417 1421 1424 1428 1437 1440 1447 1450 1452 1459 1468 2826 2836 2854 2856 2886 2895 2905 2913 2943 2960 2963 2970 2995 3007 3018 3022 3024 3043", "structure_Å": "Al1 0.00 0.00 2.67; C2 -2.87 -0.66 2.85; H3 -2.73 -1.69 2.50; H4 -2.83 -0.65 3.95; H5 -3.88 -0.35 2.53; N6 -1.86 0.25 2.25; C7 -2.25 1.65 2.60; H8 -1.59 2.37 2.09; H9 -3.29 1.85 2.28; H10 -2.19 1.82 3.68; C11 -0.57 0.64 5.44; H12 -0.38 0.16 6.42; H13 -0.48 1.74 5.60; H14 -1.60 0.42 5.17; N15 0.38 0.14 4.45; C16 1.73 0.34 4.96; H17 1.92 -0.31 5.84; H18 1.89 1.39 5.29; H19 2.50 0.13 4.20; C20 -0.19 -2.86 2.80; H21 -0.23 -2.72 3.90; H22 0.27 -3.83 2.57; H23 -1.21 -2.88 2.40; N24 0.60 -1.77 2.17; C25 2.00 -1.96 2.60; H26 2.38 -2.94 2.26; H27 2.07 -1.95 3.70; H28 2.65 -1.18 2.18; I29 1.44 3.03 2.73; Al(s) 0.38 -1.75 0.15; Al(s) -1.82 0.00 0.18; Al(s) 0.80 3.29 0.10"}}, "notes": ["Whatever has over nine atoms other than H is in a wider cell than the rest. Each energy is taken against its own cell's clean slab."], "run_times": ["a search for a fragment's poses with the learned potential PET-MAD (141 atoms): 1,211 s on 16 vCPUs (AMD EPYC).", "a search for a step's saddles with the learned potential PET-MAD (141 atoms): 2,181 s on 16 vCPUs (Intel Xeon).", "rev-vdW-DF2 search for a saddle and its ends in our DFT code, with the learned potential PET-MAD choosing the steps, 2 runs (141 atoms): 860 to 1,393 s each on 16 vCPUs (AMD EPYC).", "rev-vdW-DF2 relaxation of a slab in our DFT code (112 atoms): 74 s on 16 vCPUs (AMD EPYC).", "rev-vdW-DF2 single point on a slab in our DFT code, with a search for lower electronic states, 2 runs (112 atoms): 42 to 577 s each on 16 vCPUs (AMD EPYC).", "r²SCAN+rVV10 single point on a slab in our DFT code, with a search for lower electronic states, 2 runs (112 to 141 atoms): 257 to 1,104 s each on 16 vCPUs (AMD EPYC, Intel Xeon).", "optB88-vdW single point on a slab in our DFT code, with a search for lower electronic states, 2 runs (112 to 141 atoms): 103 to 155 s each on 16 vCPUs (AMD EPYC, Intel Xeon).", "RPBE single point on a slab in our DFT code, with a search for lower electronic states, 2 runs (112 to 141 atoms): 89 to 290 s each on 16 vCPUs (AMD EPYC, Intel Xeon).", "searches for saddles and their ends with a learned potential, and not DFT (141 atoms): 35 s on one shared H100.", "a run of our DFT code that needed more memory (141 atoms): 454 s on 16 vCPUs (Intel Xeon).", "rev-vdW-DF2 single point on a slab in our DFT code, with a search for lower electronic states (141 atoms): 323 s on 32 vCPUs (Intel Xeon).", "rev-vdW-DF2 force constants of an adsorbate by finite differences in our DFT code, 5 runs (141 atoms): 1,000 to 1,789 s each on 16 vCPUs (AMD EPYC, Intel Xeon)."]}